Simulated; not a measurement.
{"material": "rutile TiO₂ with 1 La for Ti and 1 interstitial Li in 8 formula units, in the lowest arrangement found, stress-free", "wanted": "its permittivity, soft modes and gap, as a capacitor's dielectric", "series": ["rutile TiO₂ with 1 M for Ti and 1 interstitial Li in 8 formula units, in the lowest arrangement found, stress-free: M changes", "rutile TiO₂ with 1 La for Ti in 8 formula units, made neutral, in the lowest arrangement found, stress-free: what makes it neutral changes", "rutile TiO₂ with n times 1 La for Ti and 1 interstitial Li, in the lowest arrangement found, stress-free: the share changes"], "method": "Plane-wave PAW DFT in VASP 6.6.1 (a patched build, r10), at 0 K and without spin, in a neutral periodic cell, Ti₇LaLiO₁₆. It has a cutoff of 600 eV, mostly the GW potentials, a correction for Pulay stress, and 16 k-points, moved a quarter of a step off Γ. The learned potential PET-MAD relaxed all 3 distinct arrangements of the added and missing atoms. It then searched for distortions from 40 shaken starts, and PBEsol relaxed its lowest minimum. As the cell repeats, its added La and Li atoms form endless rows of sites under 4.7 Å apart. Each functional relaxed the atoms and the lattice itself, and went on downhill wherever a vibration at Γ was unstable, alone or with a strain, whose stiffness was taken from the learned potential. So only distortions with this cell's period were tried. Force constants are by central differences: along all 72 directions in PBEsol, and along the soft and polar ones (16 in r²SCAN+rVV10 and 17 in the LDA) in the others, with PBEsol's between the rest. Optical permittivities and Born charges are by perturbation theory, which VASP doesn't have for meta-GGAs. So each permittivity that is labelled r²SCAN+rVV10 has that functional's structure and forces, but PBEsol's optical part and Born charges on that structure. For fields of 1 MV/cm, the atoms are relaxed at fixed strain under the field's forces on their zero-field Born charges, with the symmetry that the field leaves. Gaps are on a finer mesh through Γ. A hybrid's is for the r²SCAN+rVV10 structure, as PBEsol's gap there plus the hybrid's change from it on a coarse mesh. The dielectric-dependent hybrid is PBE0 with its share of exact exchange set to 1 over PBEsol's mean optical permittivity there.", "definitions": "Permittivities are relative and at fixed strain, for one domain with classical ions at 0 K, and have no part from moving walls, hopping defects or carriers. a, b and c are the conventional axes of the ideal rutile structure, as this cell deforms them. Where it shears them, values along a, b and c are along the three perpendicular directions that lie nearest to them. A mean is a third of the trace. A numerical range is for every force constant being 0.1 eV/Å² stiffer or softer, and a permittivity is given as over a value where a direction that carries a dipole is too flat to resolve. The permittivity between two fields is the change in electric displacement over the change in field, each applied to the relaxed cell. An axis's soft mode is the lowest transverse vibration that gives at least a tenth of the ions' permittivity along it, or else the one that gives most. Where several give about a tenth, a slight change in the forces can change which that is. A negative frequency is an imaginary one. A polar distortion is one that allows a polarisation which the ions on their ideal sites wouldn't, and may be only a dopant's off-centring. Shifts are from the nearest ideal sites, less the anions' mean shift. Their polarisation has no part from the electrons, and includes that of the atoms that move around a dopant or vacancy, which isn't ferroelectricity. Space groups hold within 0.012 Å, and coordinations are Hoppe's effective ones. A cell's framework is the bonds of the cations on Ti's sites, up to 1.3 times each one's mean length. The cell counts as its phase while it keeps most of the ideal framework's bonds, gains few others, and keeps roughly its shape, so it may be tilted, distorted, or rebuilt around a dopant.", "known_errors": ["Against measurements, where the first method is judged by marks that were set beforehand. In these checks alone, a cell with any polar distortion counts as having a 1/ε of 0, since none of the measured crystals is ferroelectric.", "1/ε of rutile, anatase, SnO₂ and GeO₂ at room temperature, in r²SCAN+rVV10, PBEsol and the LDA: 7 values are off by a mean 27%, 31% and 21%, or with signs −23%, −31% and −19% (mark 20%). That misses.", "1/ε of rutile, titanates and BaZrO₃ under 50 K, in r²SCAN+rVV10, PBEsol and the LDA: 6 values are off by a mean 32%, 49% and 31%, or with signs −27%, −49% and −2.7% (mark 20%). That misses.", "1/ε between undoped oxides or their axes, in r²SCAN+rVV10, PBEsol and the LDA: 20 changes are off by 23%, 24% and 26% of their mean size (mark 50%); the sign is right in 20, 20 and 20 of 20 (mark 80%). That passes. Scored again afterwards, with each polar cell's own permittivity: 20 changes are off by 24%, 26% and 26% of their mean size; the sign is right in 20, 19 and 20 of 20.", "1/ε with doping or alloying, in rutile, perovskites and MgO, where Al in rutile has only a sign, in r²SCAN+rVV10, PBEsol and the LDA: 7 changes are off by 132%, 122% and 136% of their mean size (mark 50%); the sign is right in 8, 5 and 7 of 10 (mark 80%). That misses. Scored again afterwards, with each polar cell's own permittivity: 7 changes are off by 62%, 72% and 63% of their mean size; the sign is right in 8, 6 and 7 of 10.", "SrTiO₃'s permittivity between ±1 MV/cm at room temperature, from a fit that is probably extrapolated, and which of two directions in rutile a field lowers more, in r²SCAN+rVV10, PBEsol and the LDA: 1 value is off by 39%, 54% and 17%, or with signs 39%, 54% and 17% (mark 30%); the sign is right in 1, 1 and 1 of 1 (mark 100%). That misses.", "Undoped oxides' soft modes at room temperature, in r²SCAN+rVV10, PBEsol and the LDA: 11 values are off by a mean 17%, 27% and 15%, or with signs −14%, −27% and −9% (mark 15%). That misses.", "Undoped oxides' lattice constants at room temperature, in r²SCAN+rVV10, PBEsol and the LDA: 12 values are off by a mean 0.2%, 0.3% and 1.2%, or with signs −0.2%, −0.3% and −1.2% (mark 0.5%). That passes.", "Undoped oxides' optical permittivity, which for the first method is PBEsol's on its structure, in r²SCAN+rVV10, PBEsol and the LDA: 7 values are off by a mean 15%, 16% and 15%, or with signs 15%, 16% and 15% (mark 10%). That misses.", "Undoped oxides' gaps, mostly optical ones, in HSE06, the dielectric-dependent hybrid, r²SCAN+rVV10, PBEsol and the LDA: 18 values are off by a mean 8%, 6%, 29%, 42% and 40%, or with signs −2.6%, 3.0%, −29%, −42% and −40% (mark 10%); 11 changes are off by 38%, 20%, 38%, 48% and 43% of their mean size (mark 50%); the sign is right in 10, 11, 10, 9 and 10 of 11 (mark 80%). That passes.", "Undoped rutile TiO₂ is much too soft here. Its permittivity in r²SCAN+rVV10 is about 270 along a and 440 along c, against a measured 90 and 167 at room temperature, and 115 and 251 at 4 K (Samara and Peercy). So it probably turns polar too readily with strain or dopants. In PBEsol even the stress-free crystal distorts, by its vibration at (½, ½, ¼), which the real one doesn't.", "A ferroelectric cell's permittivity is that of one frozen domain. So a dopant or strain that makes it more polar can lower it here, and yet raise it at room temperature, by bringing the Curie point nearer. No such permittivity has a check against measurements.", "A finer k-mesh moved a soft mode's force constant by up to 0.1 eV/Å² in rutile, anatase and SrTiO₃, which is about 3% of a permittivity of 100, and 30% of one of 1,000. Equivalent axes can differ by as much. Four cases were repeated whole on finer meshes, which moved their gaps by under 1%.", "In the first 63 repeats in Quantum ESPRESSO, with other potentials, PBEsol's 1/ε differed by a median 3%. Soft crystals differed more: KTaO₃'s permittivity was about 330 here and 2,500 there, and BaO's 109 and 75.", "A doped cell is one arrangement, and not an average over them. So the arrangement, and the cell's shape, can decide the sign of a change, and of a trend with the share.", "The learned potential slightly favours polar forms. Of the first 135 cells that were searched again from another seed, two ended lower, by 1 and 4 meV per formula unit. "], "doubts": ["Some of these results are doubtful; see the notes after them."], "static_permittivity_along_a_b_c": {"r²SCAN+rVV10": [26.9, 28.9, 54.7], "PBEsol": [27.4, 28.9, 53.0], "LDA": [25.9, 27.5, 51.6]}, "mean_static_permittivity": {"r²SCAN+rVV10": 36.9, "PBEsol": 36.4, "LDA": 35.0}, "principal_static_permittivities": {"r²SCAN+rVV10": [14.9, 40.7, 54.9], "PBEsol": [15.0, 41.1, 53.2], "LDA": [15.2, 38.3, 51.6]}, "optical_permittivity_along_a_b_c": {"PBEsol on the r²SCAN+rVV10 structure": [5.27, 5.39, 6.44], "PBEsol": [5.19, 5.29, 6.34], "LDA": [5.35, 5.46, 6.53]}, "along c (the most polarisable axis in PBEsol)": {"static_permittivity's_numerical_range": {"r²SCAN+rVV10": [53.0, 56.6], "PBEsol": [51.4, 54.9], "LDA": [50.0, 53.4]}, "permittivity_between_fields_of_±1_MV_per_cm": {"r²SCAN+rVV10": 55.3, "PBEsol": 53.2, "LDA": 51.8}, "polarisation_gained_in_each_field_uC_per_cm2": {"r²SCAN+rVV10": [4.51, 5.11], "PBEsol": [4.37, 4.88], "LDA": [4.3, 4.69]}, "energy_stored_in_each_field_J_per_cm3": {"r²SCAN+rVV10": [2.21, 2.62], "PBEsol": [2.13, 2.49], "LDA": [2.12, 2.38]}}, "soft_mode_along_a_b_c_per_cm": {"r²SCAN+rVV10": [229, 242, 115], "PBEsol": [218, 241, 115], "LDA": [258, 258, 114]}, "its_share_of_the_ions'_permittivity": {"r²SCAN+rVV10": [0.12, 0.15, 0.18], "PBEsol": [0.14, 0.12, 0.2], "LDA": [0.21, 0.3, 0.16]}, "the_cell's_lowest_and_highest_optical_vibration_per_cm": {"PBEsol": [71, 832]}, "gap_eV": {"r²SCAN+rVV10": 3.14, "PBEsol": 2.79, "LDA": 2.74, "HSE06": 4.36, "dielectric-dependent hybrid": 4.4}, "dielectric-dependent_hybrid's_share_of_exact_exchange": 0.176, "space_group": {"r²SCAN+rVV10": "P1, with a polar distortion", "PBEsol": "P1, with a polar distortion", "LDA": "P1, with a polar distortion"}, "a_b_c_A": {"r²SCAN+rVV10": [4.891, 4.987, 3.023], "PBEsol": [4.946, 5.021, 3.006], "LDA": [4.849, 4.94, 2.988]}, "angles_deg": {"r²SCAN+rVV10": [89.1, 89.2, 81.4], "PBEsol": [88.9, 89.1, 80.3], "LDA": [88.9, 89.1, 81.4]}, "volume_per_formula_unit_A3": {"r²SCAN+rVV10": 36.44, "PBEsol": 36.79, "LDA": 35.38}, "mean_polar_shift_of_Ti_along_a_b_c_A": {"r²SCAN+rVV10": [-0.059, -0.088, 0.035], "PBEsol": [-0.061, -0.093, 0.033], "LDA": [-0.058, -0.085, 0.027]}, "polarisation_of_the_ions'_shifts_by_formal_charges_uC_per_cm2": {"r²SCAN+rVV10": 22.5, "PBEsol": 24.0, "LDA": 22.2}, "what_explains_them_in_r²SCAN+rVV10": {"by_element": {"Ti": {"mean_bond_A": 1.916, "shortest_bond_A": 1.768, "coordination": 5.0, "largest_shift_A": 0.6, "mean_PBEsol_born_charge_along_a_b_c_e": [4.75, 5.0, 6.35]}, "La": {"mean_bond_A": 2.389, "shortest_bond_A": 2.298, "coordination": 6.2, "largest_shift_A": 0.36, "mean_PBEsol_born_charge_along_a_b_c_e": [4.23, 4.09, 5.27]}, "O": {"largest_shift_A": 0.62, "mean_PBEsol_born_charge_along_a_b_c_e": [-2.41, -2.52, -3.16]}, "Li": {"mean_bond_A": 1.965, "shortest_bond_A": 1.886, "coordination": 4.3, "largest_shift_A": 0.11, "mean_PBEsol_born_charge_along_a_b_c_e": [1.04, 1.34, 0.84]}}, "framework's_bonds": {"ideal": 48, "lost": 3, "new": 1}, "valence_edge": {"over_the_mean_potential_at_the_oxygen_cores_eV": 122.22, "elements'_shares": {"O": 0.97}}, "conduction_edge": {"over_the_mean_potential_at_the_oxygen_cores_eV": 125.35, "elements'_shares": {"Ti": 0.94, "O": 0.05}}}, "changes": {"from": "rutile TiO₂, stress-free", "1000 over the mean static permittivity": {"r²SCAN+rVV10": 24.0, "PBEsol": 25.3, "LDA": 24.5, "methods_agree_on_the_sign": "yes"}, "the permittivity between fields of ±1 MV/cm along the most polarisable axis": {"r²SCAN+rVV10": -248.7, "PBEsol": -361.8, "LDA": -220.2, "methods_agree_on_the_sign": "yes"}, "the gap, in eV": {"r²SCAN+rVV10": 0.93, "PBEsol": 0.92, "LDA": 0.9, "HSE06": 0.96, "dielectric-dependent hybrid": 1.4, "methods_agree_on_the_sign": "yes"}}, "r²SCAN+rVV10_structure": {"cell_A": [[5.246, 5.345, 0.066], [4.508, -4.601, -0.006], [-4.917, -0.419, -6.075]], "fractional_positions": {"Ti": "0.3903 0.8917 0.7609; 0.1128 0.6085 0.2251; 0.8394 0.3532 0.7269; 0.6305 0.1337 0.2556; 0.0705 0.9821 0.9762; 0.6887 0.7587 0.5101; 0.4440 0.5125 0.0216", "La": "0.2156 0.2803 0.4929", "O": "0.3725 0.1908 0.7960; 0.4470 0.6157 0.8257; 0.1211 0.6885 0.4886; 0.4601 0.7866 0.5258; 0.1454 0.2974 0.1793; 0.0897 0.8955 0.1911; 0.1940 0.5223 0.9896; 0.8928 0.0552 0.7361; 0.8507 0.6781 0.7466; 0.5695 0.2370 0.5090; 0.9034 0.2628 0.4998; 0.5946 0.4404 0.2677; 0.3140 0.9698 0.9893; 0.6783 0.0354 0.0313; 0.6289 0.8243 0.2683; 0.8392 0.4779 0.9962", "Li": "0.7571 0.7512 0.9903"}}, "notes_on_the_results": {"doubts": ["The rutile cell is partly rebuilt, since its framework has 1 bond that the ideal phase lacks.", "In r²SCAN+rVV10, PBEsol and the LDA the cell is polar, so its permittivity may be a frozen ferroelectric's, and far from that at room temperature."]}, "run_times": ["a search with the learned potential PET-MAD, 2 runs (25 atoms): 104 to 112 s each on 16 vCPUs (AMD EPYC).", "PBEsol relaxation in VASP, 6 runs (25 atoms): 172 to 394 s each on 16 vCPUs (AMD EPYC).", "PBEsol forces on displaced atoms in VASP, 18 runs (25 atoms): 797 to 1,662 s each on 16 vCPUs (AMD EPYC, Intel Xeon).", "r²SCAN+rVV10 relaxation in VASP, 2 runs (25 atoms): 1,132 to 1,285 s each on 16 vCPUs (AMD EPYC).", "PBEsol permittivity and Born charges by perturbation theory in VASP, 3 runs (25 atoms): 952 to 1,791 s each on 16 vCPUs (AMD EPYC).", "r²SCAN+rVV10 forces on displaced atoms in VASP, 17 runs (25 atoms): 649 to 1,506 s each on 16 vCPUs (AMD EPYC, Intel Xeon).", "r²SCAN+rVV10 relaxation under constant forces in VASP, 2 runs (25 atoms): 1,623 to 1,682 s each on 16 vCPUs (Intel Xeon).", "r²SCAN+rVV10 levels on a fine mesh in VASP (25 atoms): 840 s on 16 vCPUs (AMD EPYC).", "PBEsol relaxation under constant forces in VASP, 2 runs (25 atoms): 335 to 380 s each on 16 vCPUs (AMD EPYC, Intel Xeon).", "PBEsol levels on a fine mesh in VASP, 3 runs (25 atoms): 369 to 490 s each on 16 vCPUs (AMD EPYC).", "LDA relaxation in VASP, 2 runs (25 atoms): 470 to 653 s each on 16 vCPUs (AMD EPYC).", "LDA forces on displaced atoms in VASP, 10 runs (25 atoms): 181 to 1,340 s each on 16 vCPUs (AMD EPYC, Intel Xeon).", "LDA permittivity and Born charges by perturbation theory in VASP (25 atoms): 1,257 s on 16 vCPUs (AMD EPYC).", "LDA relaxation under constant forces in VASP, 2 runs (25 atoms): 387 to 429 s each on 16 vCPUs (AMD EPYC).", "LDA levels on a fine mesh in VASP (25 atoms): 232 s on 16 vCPUs (Intel Xeon).", "HSE06 single point in VASP, 2 runs (25 atoms): 799 to 804 s each on 32 vCPUs (AMD EPYC).", "dielectric-dependent hybrid single point in VASP (25 atoms): 601 s on 32 vCPUs (AMD EPYC)."]}